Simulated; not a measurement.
{"formula": "Ba2CaUO6", "space_group": "C2/m", "property": "band gap", "method": {"name": "HSE06, without phonons or spin–orbit coupling, but for the values that name the coupling", "program": "dft", "known_error": "In our three tests on gaps that end in an empty f level, HSE06 without spin–orbit coupling lay 0 to 1.1 eV above the measured optical gap."}, "notes": ["HSE06's band edges were sought on its k-mesh, at points where the ground state's bands lie at or near their edges, and where its own levels pointed to a narrower gap. So a place that symmetry doesn't fix is usually taken from those bands, and is only rough.", "The change that spin–orbit coupling makes to the gap is from HSE06 made self-consistent with it.", "Coordinates of k are in the reciprocal axes of the conventional cell."], "structure": {"cell": {"a": 10.617, "b": 6.117, "c": 6.193, "beta": 125.52}, "sites": [["Ba", "4i", 0.2502, 0, 0.7431], ["Ca", "2a", 0, 0, 0], ["U", "2d", 0, 0.5, 0.5], ["O", "4i", 0.2652, 0, 0.1902], ["O", "8j", 0.0413, 0.2621, 0.3063]], "relaxed_in": "r²SCAN", "starting_structure": "a calculated one from the Alexandria database"}, "values": {"band_gap_eV": 4.12, "gap_type": "indirect, but nearly direct", "valence_top_at": "near k = (1, 0.2, 0)", "conduction_bottom_at": "zone-boundary point k = (0.5, 0.5, −0.5)", "least_direct_gap_eV": 4.13, "least_direct_gap_at": "near k = (1, 0.2, 0)", "band_gap_with_spin_orbit_eV": 3.82, "least_direct_gap_with_spin_orbit_eV": 3.83}, "ground_state": {"method": "r²SCAN", "program": "dft", "energy_above_hull_meV_per_atom": 0, "band_gap_eV": 2.44, "band_gap_with_spin_orbit_eV": 2.15, "magnetic_order": "none"}, "run_times": {"this_property": ["HSE06 single point with band energies, 2 runs (10 atoms): 38 s (3×3×3 k-mesh, bands at 4 k-points) and 75 s (60 k-points, bands at 7 k-points) on 16 vCPUs (Intel Xeon).", "HSE06+SOC single point with band energies (10 atoms, 3×3×3 k-mesh, bands at 4 k-points): 3.5 min on 16 vCPUs (Intel Xeon).", "Together these used 85 vCPU-minutes."]}}